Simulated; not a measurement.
{"formula": "MgIrPdZn", "space_group": "Pmmm", "property": "plasma frequency and Fermi velocity", "method": {"name": "r²SCAN", "program": "The DFT code and BoltzTraP2 26.3.1", "known_error": "In our tests on 28 metals, its plasma frequencies missed the measured ones by 13% in the median and were mostly too high, most of all in the magnets Fe and FeSn, at 1.7 and 2.6 times the measured."}, "notes": ["BoltzTraP2 interpolated the bands from 576 irreducible k-points. The sums over the Fermi surface are at 300 K, without spin–orbit coupling. The plasma frequency is Drude's, unscreened. All electrons are taken to have one mean free path λ, which isn't calculated. Correlations that make electrons heavier are left out."], "values": {"plasma_frequency_eV": 5.69, "rms_fermi_velocity_1e5_m_per_s": 8.33, "resistivity_times_mean_free_path_1e-16_ohm_m2": 13.2, "lowest_plasma_frequency_eV": 4.83, "highest_plasma_frequency_eV": 6.29, "resistivity_times_mean_free_path_along_best_axis_1e-16_ohm_m2": 11.0, "resistivity_times_mean_free_path_along_worst_axis_1e-16_ohm_m2": 18.5}, "structure": {"cell": {"a": 3.126, "b": 4.226, "c": 4.313}, "sites": [["Mg", "1a", 0, 0, 0], ["Ir", "1d", 0.5, 0, 0.5], ["Pd", "1f", 0.5, 0.5, 0], ["Zn", "1g", 0, 0.5, 0.5]], "relaxed_in": "r²SCAN", "starting_structure": "a calculated one from the Alexandria database"}, "ground_state": {"method": "r²SCAN", "program": "dft", "energy_above_hull_meV_per_atom": 11, "magnetic_order": "none"}, "notes_on_the_results": {"notes": ["The plasma frequency is 6.29 eV along b, 5.87 along c and 4.83 along a, with a root mean square of 5.69. On their own k-mesh, these sums have 0.25 states per eV and atom at the Fermi level.", "The resistivity times λ is 11.0 × 10⁻¹⁶ Ω m² along b, 12.2 along c and 18.5 along a, with a harmonic mean of 13.2."]}, "run_times": {"this_property": ["r²SCAN single point with band energies, 3 runs (4 atoms, 756 k-points): from 10 s (bands at 216 k-points) to 16 s (bands at 320 k-points) on 4 vCPUs (AMD EPYC), summing to 42 s.", "BoltzTraP2, band interpolation and Boltzmann transport, 2 runs (4 atoms, 4 bands): 9 s (216 irreducible k-points) and 9 s (576 irreducible k-points) on 4 vCPUs (AMD EPYC).", "Together these used 4.0 vCPU-minutes."]}}